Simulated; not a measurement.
{"formula": "Cs2MnS2", "space_group": "Ibam", "property": "magnetic ordering temperature, exchange couplings and magnons", "method": {"name": "r²SCAN linear response, with a classical Monte Carlo", "program": "The DFT code and UppASD 6.0.2", "known_error": "On insulators it came within a fifth of the measured ordering temperature for 10 of 16 in our first test, but within a quarter for only 3 of 11 in a second, where it gave 0.5 to 5 times the measured one."}, "notes": ["These values belong to the calculated collinear order, which may well not be the real one, and another order would have others.", "The spins are turned slightly, with all the electrons free to relax, and the energy is mapped on E = −Σ J e·e over pairs of unit vectors, so a positive J favours parallel spins.", "The response is on a k-mesh of 75 points, with 112 empty bands and a smearing of 0.05 eV.", "The model leaves out anisotropy, which can hold a collinear order against a small gain.", "The Curie–Weiss temperature is much rougher than an ordering temperature, and can have the wrong sign where couplings compete.", "A coupling's neighbours are the number of such pairs that an atom of its first site has, on average.", "With the same couplings, quantum spins S would have mean-field and Curie–Weiss temperatures (S + 1)/S times as large as these classical ones.", "For Cr, Mn, Fe and Ni, r²SCAN's couplings are about 1.1 to 1.7 times too strong (judging by Alaei et al., arXiv:2504.15764). Classical spins order too low, which partly hides that in the temperature.", "The remaining notes are on the crystal's structure and ground state.", "Without a U, the gap in r²SCAN+rVV10 of a compound with moments on an open d shell can be several times too narrow.", "r²SCAN+rVV10 can choose the wrong magnetic order, or give one to a crystal that really has none."], "caution": "Some of these results are doubtful; see the notes after them.", "values": {"neel_temperature_K": null, "mean_field_temperature_K": 658, "curie_weiss_temperature_K": -683, "model_keeps_the_order": false, "magnon_bandwidth_meV": null, "mean_spins_with_what_they_induce_μB": {"Mn": 4.85}, "chief_couplings": [{"pair": "Mn–Mn", "distance_Å": 3.16, "neighbours": 2, "spins": "opposed", "J_meV": -86.4}, {"pair": "Mn–Mn", "distance_Å": 6.32, "neighbours": 2, "spins": "parallel", "J_meV": -1.5}, {"pair": "Mn–Mn", "distance_Å": 8.43, "neighbours": 8, "spins": "parallel", "J_meV": -0.03}]}, "structure": {"cell": {"a": 7.318, "b": 13.806, "c": 6.317}, "sites": [["Cs", "8j", 0.1588, 0.3492, 0], ["Mn", "4a", 0, 0, 0.25], ["S", "8j", 0.1763, 0.0945, 0]], "relaxed_in": "r²SCAN+rVV10", "starting_structure": "a calculated one from the Materials Project"}, "ground_state": {"method": "r²SCAN+rVV10", "program": "dft", "energy_above_hull_meV_per_atom": 0, "magnetic_order": "antiferromagnetic"}, "notes_on_the_results": {"notes": ["In this calculation it is an insulator.", "All of one atom's couplings add up to: Mn +170 meV. In such a sum each counts as positive where it favours this order. The model fades them out between 7 and 14 Å, and each sum is of the faded ones, though the chief couplings are given whole. In the model, parallel spins lie 173 meV per spin above this order, with the structure held.", "Cooled in UppASD, the model ends in a spiral or canted state, 0.14 meV per spin below this order. That gain is 0.2% of the cooled state's energy. In that state the Mn–Mn pairs at 7.32 Å that are parallel in this order have a mean cosine of −0.31, and the Mn–Mn pairs at 8.43 Å that are parallel in this order have a mean cosine of −0.50.", "In a classical Monte Carlo (UppASD) the cooled state orders at 24 K, against 658 K in mean field. Since that state isn't the collinear order that was calculated, only the mean-field figure, which is nearly the same for both, is given as a value. Its couplings of over a twentieth of the strongest join the spins only into chains. The Monte Carlo's figure then rests on what little holds the order together, and on the shape of the sample that was simulated, so it isn't given as a value. Whether and where the real crystal orders would also depend on quantum fluctuations and on the anisotropy, which is left out."]}, "run_times": {"this_property": ["r²SCAN single point (10 atoms, 48 k-points, spin-polarised, light settings): 17 s on 4 vCPUs (AMD EPYC).", "r²SCAN single point with exchange couplings (10 atoms, 75 k-points, spin-polarised): 94 s on 16 vCPUs (AMD EPYC).", "UppASD, classical Heisenberg Monte Carlo temperature scan with the model's ground state and spin waves (2 spins and 64 couplings per cell, supercells of some thousands of spins): 29 s on 16 vCPUs (AMD EPYC).", "Together these used 34 vCPU-minutes."]}}